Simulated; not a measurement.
{"property": "core-level binding energies and their shifts (XPS)", "surface": "fluorinated monoclinic HfO₂(-111), with 18.3 F per nm²", "species": "RuO4 (ruthenium tetroxide), adsorbed whole. 1 of its O is bonded to 1 Hf of the surface. Within the slab 1 Hf–F bond opened.", "structure_from": "r²SCAN+rVV10 in our DFT code relaxed it, after a search with a learned potential. It's the lowest structure found in which the adsorbate stays whole, and its reactions, which may lead lower, weren't searched for. In that functional it lies at -0.70 eV from the clean slab and the free adsorbate.", "series": ["Core levels after adsorption of compounds of Ru on fluorinated monoclinic HfO₂(-111), with 18.3 F per nm², changing the ligands", "Core levels after adsorption of RuO4 on fluorinated crystalline oxides, changing the oxide", "Core levels after adsorption of RuO4 on monoclinic HfO₂(-111), changing how the surface is ended"], "slab": "The slab was cut from the bulk crystal, with 3 trilayers, of which the lowest is held. Some of the top layer's O were each exchanged for two F, at places that were sought with the learned potential PET-MAD and ranked in r²SCAN+rVV10. That layer is an oxyfluoride, with about a quarter of the F below the surface. Its back has the same ending, which is held too. Here its cell has 48 F, 36 Hf, 52 O and Ru in all, on 1.31 nm², which makes 0.76 of the added species per nm². The clean face is metastable, as a rearranged form of a slab of 132 atoms lies about 2.0 eV lower in r²SCAN+rVV10.", "definition": "A binding energy is the energy that takes one electron out of that atom's core shell, with the other electrons relaxed and the nuclei held, as in the main line of an X-ray photoelectron spectrum (XPS). It counts from the clean face's vacuum level, with the substrate's own lines held where they are on the clean face, as spectra are aligned in practice. A measured spectrum counts from the sample's Fermi level, and so lies several eV lower, so it's the distances between the lines here, the substrate's included, that compare with one. A shift is this line less the other, so that a positive one is a higher binding energy. Its initial-state part is the change in the depth of the shell's Kohn–Sham level without a hole, and its final-state part is the rest, which is negative where the hole is better screened. Satellites, multiplets and vibrations are left out.", "method": "Plane-wave PAW DFT in VASP 6.6.1, in r²SCAN, HSE06 and PBEsol, all on that one structure, with a cutoff of 450 eV, real-space projectors, Gaussian smearing of 0.05 eV, the Γ point, and the Coulomb kernel cut off across the vacuum. The PAW files are F, Hf_sv_GW, O and Ru. Each energy is the difference of two self-consistent total energies, with and without the hole (ΔSCF). The hole is spherical and has no spin, and the rest of the core is frozen. The runs have no spin. The electron leaves the slab. Our own classical correction turns the thin slab, with a hole in every cell, into a thick solid with one hole. It treats the hole as a charge in a layered dielectric (after Komsa and Pasquarello, Phys. Rev. Lett. 110, 095505, 2013), whose permittivity is the slab's own answer to a field in r²SCAN. With a hole the bands' fillings are held, with few or no empty bands, so VASP's warnings of too few bands and of their order are expected. The energy is minimised until a step gains under 3 meV, or for at most 16 steps (twice, if those still gain over 30), in PBEsol from the ground state's orbitals, and then in each other functional from the last one's. That aims at the state which grows out of the ground state, though where the hole pulls an empty level down, electrons can drift into it. Charges are Bader's, from critic2, and count the hole's own. They're only a rough guide to a shift, since a hole makes its atom's basin swell, and the border between two atoms of one element moves easily. So a species' gain of Bader electrons overstates what the hole draws from the slab, most of all where its atom is bonded to the surface. A bond here is a distance within about 0.4 Å of the sum of two covalent radii.", "scale": "The calculation gives only differences, so each functional is made to match one measured line of each element, which no shift depends on: Ru 3d5/2 at 280 eV from the Fermi level in ruthenium (as given by the X-Ray Data Booklet), with HSE06 made to match r²SCAN on RuCp2 gas instead; O 1s at 539.9 eV in H2O gas (as given by Ozaki et al., 2016); Hf 4f7/2 at 14.2 eV from the Fermi level in hafnium (as given by the X-Ray Data Booklet), with HSE06 made to match r²SCAN on HfCl4 gas instead; F 1s at 694.31 eV in HF gas (as given by Beach, 1985). ", "known_errors": "Our lab check was on OH, water and small molecules on oxides, half of them on TiO₂. r²SCAN missed 14 measured shifts between two lines of one element in one sample by 0.30 eV on average, or 11% of their mean size (HSE06 by 0.31 eV and PBEsol by 0.29 eV), and by 1.1 at most, and had the right sign in 14 of the 14 of 0.2 eV or more. It missed 4 distances between lines of unlike elements by 0.34 eV on average, or 0.16% (HSE06 by 0.26 eV and PBEsol by 0.53 eV), and by 0.5 at most. That met our own marks. It had no case like this one, with such a species on this sort of substrate, so these values' errors may be larger. A transition metal's own line in a compound is less sure: r²SCAN missed 6 measured shifts of Ti, Cr, Fe and Co between gases by 0.45 eV on average, or 18% (HSE06 by 0.30 eV). The scale of Ru and Hf is set in a metallic crystal, and carries over to other materials less well. On such scales r²SCAN's binding energies of gases were off from measurements by -0.1 to +0.1 eV for Sn, -1.2 to -0.3 eV for Ti, -1.1 to -0.3 eV for Cr, +0.3 to +0.4 eV for Fe and +0.2 to +0.9 eV for Co (at most 0.3%), and no other element was tested. A distance between such a line and another element's has that error too, and shifts between like compounds should be surer. On the molecules by which we chose the PAW files, r²SCAN's shifts differed on average from those of all-electron PySCF, whose whole core relaxes, by 0.34 eV for Ru (5%; 3 molecules; 0.07 eV in the final-state part alone), 0.03 eV for O (2%; 8 molecules; 0.05 eV in the final-state part alone), 0.04 eV for Hf (2%; 3 molecules; 0.25 eV in the final-state part alone) and 0.03 eV for F (3%; 8 molecules; 0.01 eV in the final-state part alone). In tests on a few insulators and semiconductors, a line moved by 0.03 eV on average and 0.16 at most with the holes twice as far apart, at the same coverage (21 holes, in PBEsol); by 0.03 eV on average and 0.10 at most with a thicker slab (9 holes, in PBEsol); by 0.01 eV on average and 0.08 at most with a finer k-mesh (15 holes, in PBEsol); by 0.03 eV on average and 0.13 at most with a cutoff of 600 eV and exact projectors (9 holes, in r²SCAN). Between our thin slabs of one compound, the distance of the substrate's own lines from each other varies by up to about 0.4 eV (0.7 in SrTiO₃). No shift of a surface species from a free molecule was checked against measurements, and such a one also has the error of the face's vacuum level. The lines are for this coverage, and include the field of the species in the other cells. In three PBEsol tests outside metals, a quarter of the coverage moved a line by 0.14 to 0.37 eV, or 14 to 27% of the species' change to the vacuum level. A line also depends on its structure: bonds 0.02 Å shorter moved one molecule's Hf 4f by 0.22 eV.", "substrate": {"about": "Its own lines are of a hole on one atom near the clean slab's middle, which is only 5 Å under its outermost atoms, moved by their initial-state shifts to the mean of that element's atoms there.", "binding_energy_eV": {"Hf 4f7/2": {"r²SCAN": 23.8, "HSE06": 23.9, "PBEsol": 23.3}, "O 1s": {"r²SCAN": 537.84, "HSE06": 537.95, "PBEsol": 537.83}}, "standard_deviation_of_those_atoms'_levels_in_r²SCAN_eV": {"Hf": 0.08, "O": 0.21}, "electronic_permittivity_in_the_slab's_middle_in_r²SCAN": 4.4, "change_of_the_vacuum_level_from_the_clean_face's_in_r²SCAN_eV": -0.46}, "lines": [{"line": "Ru 3d5/2", "atom": "Ru1", "which_is": "Ru in RuO4, bonded to 4 O", "atoms_like_it_with_itself": 1, "bond_lengths_ang": {"O": [1.67, 1.67, 1.67, 1.72]}, "height_over_the_clean_face's_outermost_heavy_atom_ang": 1.5, "rerun": "So r²SCAN and HSE06 were run again from r²SCAN's own ground state, which stops sooner, with less of that transfer, and those are the values here. Where a transfer is real, the first value may be the better one. PBEsol's correction for the images takes the new dipole too. At first r²SCAN gave 295.05 eV.", "doubt": "Its energy was slow to settle, probably as electrons drifted into a level that the hole pulls down. So every functional's value may include some or all of that transfer, and a measured line may be split, or lie higher. The functionals differ by over 1 eV, which is far more than usual.", "binding_energy_eV": {"r²SCAN": 295.33, "HSE06": 296.03, "PBEsol": 294.37}, "shifts": [{"from": "free RuO4's Ru bonded to 4 O", "eV": {"r²SCAN": -0.32, "HSE06": -0.18, "PBEsol": -0.47}, "initial-state_part_in_r²SCAN_eV": 1.35, "final-state_part_in_r²SCAN_eV": -1.67}], "in_r²SCAN": {"bader_charge_without_and_with_the_hole_e": [2.24, 1.75], "species'_gain_of_bader_electrons_with_the_hole": 0.4, "correction_for_the_hole's_images_already_included_eV": 2.67}}, {"line": "O 1s", "atom": "O2", "which_is": "O in RuO4, bonded to Ru, and to Hf of the surface", "atoms_like_it_with_itself": 1, "bond_lengths_ang": {"Ru": [1.72], "surface Hf": [2.33]}, "height_over_the_clean_face's_outermost_heavy_atom_ang": 0.1, "rerun": "So r²SCAN and HSE06 were run again from r²SCAN's own ground state, which stops sooner, with less of that transfer, and those are the values here. Where a transfer is real, the first value may be the better one. PBEsol's correction for the images takes the new dipole too. At first r²SCAN gave 538.95 eV.", "doubt": "Its energy was slow to settle, probably as electrons drifted into a level that the hole pulls down. So every functional's value may include some or all of that transfer, and a measured line may be split, or lie higher. ", "binding_energy_eV": {"r²SCAN": 539.09, "HSE06": 539.15, "PBEsol": 539.09}, "shifts": [{"from": "the substrate's own line", "eV": {"r²SCAN": 1.25, "HSE06": 1.2, "PBEsol": 1.26}, "initial-state_part_in_r²SCAN_eV": 1.41, "final-state_part_in_r²SCAN_eV": -0.16}, {"from": "free RuO4's O bonded to Ru", "eV": {"r²SCAN": -0.22, "HSE06": -0.23, "PBEsol": -0.32}, "initial-state_part_in_r²SCAN_eV": 1.01, "final-state_part_in_r²SCAN_eV": -1.23}], "in_r²SCAN": {"bader_charge_without_and_with_the_hole_e": [-0.74, -0.5], "species'_gain_of_bader_electrons_with_the_hole": 0.17, "correction_for_the_hole's_images_already_included_eV": 2.76}}, {"line": "O 1s", "atom": "O3", "which_is": "O in RuO4, bonded to Ru", "atoms_like_it_with_itself": 3, "bond_lengths_ang": {"Ru": [1.67]}, "height_over_the_clean_face's_outermost_heavy_atom_ang": 2.7, "doubt": "Its energy was slow to settle, probably as electrons drifted into a level that the hole pulls down. So every functional's value may include some or all of that transfer, and a measured line may be split, or lie higher. ", "binding_energy_eV": {"r²SCAN": 539.04, "HSE06": 539.31, "PBEsol": 539.07}, "shifts": [{"from": "the substrate's own line", "eV": {"r²SCAN": 1.2, "HSE06": 1.37, "PBEsol": 1.24}, "initial-state_part_in_r²SCAN_eV": 1.77, "final-state_part_in_r²SCAN_eV": -0.57}, {"from": "free RuO4's O bonded to Ru", "eV": {"r²SCAN": -0.28, "HSE06": -0.07, "PBEsol": -0.35}, "initial-state_part_in_r²SCAN_eV": 1.36, "final-state_part_in_r²SCAN_eV": -1.64}], "in_r²SCAN": {"bader_charge_without_and_with_the_hole_e": [-0.49, -0.33], "species'_gain_of_bader_electrons_with_the_hole": 0.32, "range_of_the_like_atoms'_initial-state_shifts_from_this_one_eV": [-0.02, 0.05], "correction_for_the_hole's_images_already_included_eV": 2.67}}, {"line": "Hf 4f7/2", "atom": "Hf4", "which_is": "surface Hf bonded to 3 O and 4 F, and to O of the species", "atoms_like_it_with_itself": 1, "bond_lengths_ang": {"O": [1.96, 2.03, 2.28], "F": [2.05, 2.06, 2.12, 2.37], "species O": [2.33]}, "height_over_the_clean_face's_outermost_heavy_atom_ang": -2.2, "binding_energy_eV": {"r²SCAN": 24.83, "HSE06": 24.95, "PBEsol": 24.28}, "shifts": [{"from": "the substrate's own line", "eV": {"r²SCAN": 1.03, "HSE06": 1.06, "PBEsol": 0.98}, "initial-state_part_in_r²SCAN_eV": 0.82, "final-state_part_in_r²SCAN_eV": 0.21}], "in_r²SCAN": {"bader_charge_without_and_with_the_hole_e": [2.73, 2.91], "correction_for_the_hole's_images_already_included_eV": 2.35}}, {"line": "F 1s", "atom": "F5", "which_is": "surface F bonded to Hf", "atoms_like_it_with_itself": 1, "bond_lengths_ang": {"Hf": [1.92]}, "height_over_the_clean_face's_outermost_heavy_atom_ang": -0.5, "binding_energy_eV": {"r²SCAN": 691.16, "HSE06": 691.16, "PBEsol": 691.06}, "in_r²SCAN": {"bader_charge_without_and_with_the_hole_e": [-0.68, 0.04], "correction_for_the_hole's_images_already_included_eV": 2.43}}, {"line": "Hf 4f7/2", "atom": "Hf6", "which_is": "surface Hf bonded to 4 F and 4 O", "atoms_like_it_with_itself": 1, "bond_lengths_ang": {"F": [1.92, 2.07, 2.19, 2.22], "O": [2.09, 2.14, 2.25, 2.4]}, "height_over_the_clean_face's_outermost_heavy_atom_ang": -2.2, "binding_energy_eV": {"r²SCAN": 24.84, "HSE06": 24.96, "PBEsol": 24.27}, "shifts": [{"from": "the substrate's own line", "eV": {"r²SCAN": 1.04, "HSE06": 1.06, "PBEsol": 0.97}, "initial-state_part_in_r²SCAN_eV": 0.74, "final-state_part_in_r²SCAN_eV": 0.3}], "in_r²SCAN": {"bader_charge_without_and_with_the_hole_e": [2.74, 2.93], "correction_for_the_hole's_images_already_included_eV": 2.33}}], "agreement_of_the_functionals": {"shifts_whose_sign_they_agree_on": 6, "shifts_whose_sign_they_disagree_on": 0, "other_shifts_within_0.1_eV_of_zero_in_one_or_more": 1, "their_mean_span": "0.15 eV, or 20% of the shifts' mean size"}, "clean_face's_top_atoms'_binding_energies_in_r²SCAN_eV": ["F bonded to Hf, 0.0 Å deep: 690.96", "Hf bonded to 5 F and 3 O, 1.8 Å deep: 24.59", "O bonded to 3 Hf, 1.9 Å deep: 538.40", "F bonded to 2 Hf, 0.9 Å deep: 692.22", "F bonded to 3 Hf, 1.4 Å deep: 693.89", "Hf bonded to 5 F and 4 O, 2.1 Å deep: 25.17", "Hf bonded to 3 O and 4 F, 2.2 Å deep: 24.73", "Hf bonded to 3 F and 4 O, 2.7 Å deep: 24.60"], "structure": {"about": "In Å, with z along the outward normal. The atoms with lines are numbered, and the rest of the species and the slab's nearest atoms follow.", "cell_ang": [[11.87, 0.0, 0.0], [-4.945, 11.033, 0.0], [0.0, 0.0, 24.0]], "atoms": ["Ru1 0.00 0.00 0.00", "O2 0.92 0.19 -1.44", "O3 1.00 -0.66 1.17", "Hf4 1.51 -0.15 -3.66", "F5 -3.28 3.37 -2.00", "Hf6 -0.98 2.16 -3.75", "O -1.28 -1.04 -0.24", "O -0.54 1.48 0.57", "Hf -4.22 3.56 -3.66", "F -1.38 1.22 -2.12", "O 1.07 1.75 -3.56", "O 1.43 -0.59 -5.65", "F 3.02 -0.65 -2.38", "F 0.30 -1.70 -3.05", "F -0.22 3.55 -2.42", "F 3.43 0.34 -4.43", "O -0.61 0.17 -4.43", "F -2.18 3.95 -4.16", "F -3.11 1.58 -3.90", "O -1.35 2.16 -5.96", "F 2.55 -2.25 -4.02", "O 0.26 3.97 -4.73", "F -5.42 2.05 -2.95", "F -2.64 -1.27 -2.65", "O -4.64 5.46 -3.37", "F -4.06 0.40 -1.48", "F -1.98 6.14 -2.64", "Hf 1.87 3.59 -3.29", "Hf 4.59 -1.52 -3.61", "F 3.57 2.35 -2.66", "F -1.02 -3.64 -2.45", "Hf -1.51 -1.68 -4.26"]}, "run_times": ["the ground state of a slab in VASP, in PBEsol and then r²SCAN and then HSE06, with its answer to a field (137 atoms): 5,546 s on 16 vCPUs (Intel Xeon).", "a core hole of a slab in VASP, in PBEsol and then r²SCAN and then HSE06, 6 runs (137 atoms): 2,633 to 4,006 s each on 16 vCPUs (AMD EPYC, Intel Xeon).", "a core hole of a slab in VASP, in r²SCAN and then HSE06, 2 runs (137 atoms): 3,319 to 3,768 s each on 16 vCPUs (AMD EPYC)."]}